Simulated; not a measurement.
{"formula": "NbGa", "space_group": "Cmcm", "property": "optical response and colour of a metal", "method": {"name": "r²SCAN", "program": "dft", "known_error": "In our tests on 21 metals, its reflectance near 633 nm missed the measured one by 4 percentage points in the median, but by 19 to 28 in copper, TiN and AuAl₂, and in an earlier test by 38 in VN."}, "notes": ["The spectrum is that of independent particles, without local fields or spin–orbit coupling. The free electrons' damping isn't calculated, but taken as 0.1 eV. The transitions between bands are smeared by 0.1 eV, and their lifetimes, which would smooth peaks and dips, are left out.", "A reflectance is a flat surface's at normal incidence, and the colour is that of its mirror reflection in daylight. They and ε are means over polarisations. The film is free-standing and has that mean ε, and the sunlight is AM1.5G. The sphere is far smaller than the wavelength, and a value for a range is a mean over photon energy. The dip is the lowest clear local minimum from 390 to 750 nm, and its place is only rough.", "The lowest plasmon is taken as the first energy at which ε₁ rises through zero with an ε₂ under 2, or under 5 if that zero is sharp. The strongest peak of energy loss can lie far higher. Over 8 eV ε₁ often grazes zero, so the plasmon can be many eV wide, and another zero could have counted. Its energy hasn't been tested against measurement."], "values": {"unscreened_plasma_energy_of_free_electrons_eV": 3.12, "least_unscreened_plasma_energy_over_polarisations_eV": 2.71, "polarisation_of_plasmon_and_onset": "along c", "lowest_plasmon_eV": 18.25, "interband_onset_eV": null, "reflectance_percent": {"450 nm": 47, "550 nm": 49, "633 nm": 52, "650 nm": 53}, "permittivity_at_633_nm": {"ε1": 2.5, "ε2": 21}, "dip_in_reflectance": {"wavelength_nm": 400, "reflectance_percent": 45}, "interband_ε2": {"0.5 eV": 57, "0.75 eV": 46, "1 eV": 36, "1.25 eV": 29, "1.5 eV": 25, "2 eV": 20, "3 eV": 15, "5 eV": 8.4}, "colour_CIELAB": {"L*": 76, "a*": 2, "b*": 3, "C*": 4}, "sunlight_absorbed_by_an_opaque_piece_percent": 45, "daylight_through_a_10_nm_film_percent": 25, "width_of_hyperbolic_range_eV": 0.0, "absorption_of_a_small_sphere_in_water_um2_per_um3": {"400 to 700 nm": 13, "700 to 1350 nm": 4.9}, "mean_interband_ε2_from_800_to_2500_nm": 37}, "structure": {"cell": {"a": 3.546, "b": 9.926, "c": 3.745}, "sites": [["Nb", "4c", 0, 0.1554, 0.25], ["Ga", "4c", 0, 0.421, 0.25]], "relaxed_in": "r²SCAN", "starting_structure": "a calculated one from the Alexandria database"}, "ground_state": {"method": "r²SCAN", "program": "dft", "energy_above_hull_meV_per_atom": 9, "magnetic_order": "none"}, "notes_on_the_results": {"notes": ["The free electrons' plasma energy is 3.12 eV (2.7 along a, 3.3 along b and 3.3 along c). The plasmon is given for light polarised along c, where the crystal conducts best. That polarisation's ε₁ first rises through zero at 0.95 eV, but with an ε₂ of 32 that is too damped to count as a plasmon. The lowest zero that is sharp, or has little loss, is the plasmon at 18.25 eV.", "Up to 8 eV, the mean ε₂ of the transitions between bands has a local peak of 12 at 6.9 eV. For light polarised along c, the ε₂ of the transitions between bands is already over 1 at 0.3 eV, the lowest energy that is looked at, so no onset is given. A clear window, in which it stays under 1 just above the plasmon, is looked for only where the plasmon lies under 5 eV.", "At 633 nm, depending on the polarisation, it reflects 51% along a, 52% along b and 54% along c, a contrast of 3 points.", "The absorption of a small sphere of it in water has no strong, clear peak between 0.5 and 5 eV, but rises to 53 μm² per μm³ by 5 eV. The sphere's plasmon needs ε₁ near −3.5 and a small ε₂.", "From 0.32 eV to 1.33 eV, ε₁ is negative for one polarisation and positive for another, and that is the widest of several such stretches. But to count as hyperbolic it has to be larger in size than ε₂ in both, and no such range is 0.05 eV wide. Within that stretch it comes nearest at 0.46 eV, where ε is 24 + 70i along a, −8.4 + 56i along b and −26 + 78i along c."]}, "run_times": {"this_property": ["r²SCAN single point with independent-particle optics (4 atoms, 864 k-points, 432-point k-mesh for the optics, 58 bands, k·p interpolation between the k-points): 24 s on 4 vCPUs (AMD EPYC)."]}}